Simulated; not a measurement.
{"formula": "La4Ag3Au", "space_group": "P4/mmm", "property": "Bader charges", "method": {"name": "r²SCAN, with Bader's analysis of the density", "program": "our DFT code", "known_error": "In our tests on over 100 crystals, our DFT code's and VASP's mean charges of an element differed by 0.01 e in the median, and by about 0.3 e at most, in perchlorates, where our DFT code's match a calculation with all the electrons."}, "notes": ["Sites are numbered by element in the order of the structure's list, and are given only where an element's atoms differ by 0.05 e or more.", "A Bader charge is not an oxidation state: in a salt it's usually smaller, and in an alloy it also counts how the atoms share the space.", "Our own script averages the atoms' charges, and gives any maximum of the density on a bond between two like atoms of a non-metal or metalloid to those atoms.", "Electrons between the atoms, as in an electride, count as an atom's unless the density has a maximum there.", "The values leave out spin–orbit coupling."], "caution": "The crystal's structure or ground state is in some doubt; see the notes after the results.", "values": {"mean_charges_e": {"La": 1.37, "Ag": -1.29, "Au": -1.6}, "charges_of_unlike_sites_e": {"La1": 1.32, "La2": 1.41}, "mean_basin_volumes_Å3": {"La": 24.4, "Ag": 30.5, "Au": 31.6}}, "structure": {"cell": {"a": 3.806, "c": 15.226}, "sites": [["La", "2g", 0, 0, 0.1263], ["La", "2g", 0, 0, 0.3798], ["Ag", "1c", 0.5, 0.5, 0], ["Ag", "2h", 0.5, 0.5, 0.2498], ["Au", "1d", 0.5, 0.5, 0.5]], "relaxed_in": "r²SCAN", "starting_structure": "a calculated one from the Alexandria database"}, "ground_state": {"method": "r²SCAN", "program": "our DFT code", "energy_above_hull_meV_per_atom": 21, "magnetic_order": "none"}, "notes_on_the_results": {"notes": ["The remaining notes are on the crystal's structure and ground state.", "The crystal lies 21 meV per atom above another structure of this formula, one from OQMD in space group Pm."]}, "run_times": {"this_property": ["Our DFT code, r²SCAN single point with Bader charges (8 atoms, 392 k-points): 38 s on 4 vCPUs (Intel Xeon)."]}}